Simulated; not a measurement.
{"formula": "Y4Fe3B6", "space_group": "C2/m", "property": "surface energy and work function", "of": {"face": "(1 1 0)", "termination": "half a plane of B, with Y at 0.26 Å, Y at 1.27 Å, 2 B at 1.53 Å and Fe at 1.71 Å beneath it as cut"}, "method": {"name": "r²SCAN on a slab", "program": "dft", "known_error": "In our r²SCAN tests on four faces of Fe and Ni, work functions were 0.25 to 1.0 eV too low, and Fe's mean surface energy matched measurement; other magnets' are untested."}, "notes": ["The slab was started in the crystal's magnetic order, and no other was tried at the face.", "The surface stress is rough: in our test on one face of a metal, it went from 0.8 to 1.9 N/m with the mesh and the thickness.", "The moments are sizes, for each element's outermost atoms, however deep those lie. Each is within a sphere whose radius is about 0.4 of its atom's shortest bond, so a change in that bond at the face changes the value by that alone.", "The cut leaves half of one plane on each side, and a face that ends in a whole plane can have very different values.", "The cut breaks 20.3 Y–B (2.64 to 2.65 Å), 15.2 Y–Fe (3.16 to 3.31 Å), 10.2 Y–Y (3.09 to 3.10 Å), 5.1 B–B (1.78 to 1.79 Å) and 5.1 Fe–B (2.17 to 2.18 Å) bonds per nm², for the two new faces together.", "The slab is bare and stoichiometric. A learned potential (PET-OMat) chose its cut and starting positions, from which r²SCAN relaxed it. A reconstruction may have been missed, and no other thickness was tried.", "The remaining notes are on the crystal's structure and ground state.", "r²SCAN puts the magnetic metals Cr, Fe and Co too low in energy beside many of their compounds, so one that has been made can seem unstable, most of all where that element is among its competing phases.", "r²SCAN can give a metal moments that are too large, or that the real one lacks, and can choose the wrong order."], "caution": "Some of these results are doubtful; see the notes after them.", "structure": {"cell": {"a": 9.312, "b": 5.346, "c": 7.526, "beta": 105.2}, "sites": [["Y", "4i", 0.2244, 0, 0.769], ["Y", "4i", 0.4444, 0, 0.2318], ["Fe", "2a", 0, 0, 0], ["Fe", "4i", 0.1279, 0, 0.3315], ["B", "4h", 0, 0.1679, 0.5], ["B", "8j", 0.1669, 0.334, 0.5013]], "relaxed_in": "r²SCAN", "starting_structure": "a calculated one from the Materials Project", "slab": {"atoms": 78, "thickness_A": 13.8, "surface_cell": {"a": 8.19, "b": 10.19, "gamma": 109.5}}}, "values": {"surface_energy_J_per_m2": 1.92, "work_function_eV": 2.6, "tensile_surface_stress_averaged_over_directions_N_per_m": 2.3, "outer_atoms_move_out_from_slab_middle_A": {"B": -0.16}, "moment_within_spheres_of_topmost_atoms_μB": {"Fe": 2.17}, "their_moment_within_spheres_in_the_crystal_μB": {"Fe": 1.89}}, "ground_state": {"method": "r²SCAN", "program": "dft", "energy_above_hull_meV_per_atom": 75, "magnetic_order": "antiferromagnetic"}, "notes_on_the_results": {"notes": ["Relaxing moves Y atoms by up to 1.1 Å, so the values are of a face that has rearranged, and may no longer end as it was cut.", "Another cut of this face gives 1.82 J/m², as the mean of its two sides.", "Another cut of this face gives 1.89 J/m², as the mean of its two sides.", "The remaining notes are on the crystal's structure and ground state.", "The crystal's relaxation began in space group R-3m with 13 atoms in the primitive cell, and didn't keep that symmetry.", "Against the structure on which the magnetic orders were first compared, the lowest one's relaxation strains the crystal by up to 8.2% and shifts atoms by up to 0.31 Å."]}, "run_times": {"this_property": ["The learned potential PET-OMat, first guess at the structure, which DFT may not use (26 atoms): 10 s on 4 vCPUs (AMD EPYC).", "The learned potential PET-OMat, screening and relaxations of candidate slabs, 4 runs: from 1.7 min (at most 96 atoms, 1 face) to 5.2 min (at most 165 atoms, 7 faces) on 16 vCPUs (AMD EPYC), summing to 12 min.", "r²SCAN relaxation in a fixed cell, 6 runs (spin-polarised, cell with vacuum): from 96 s (52 atoms, 28 k-points, 5 steps) to 18 min (78 atoms, 20 k-points, 11 steps) on 16 vCPUs (AMD EPYC), summing to 47 min.", "r²SCAN single point, 9 runs (spin-polarised): from 2.0 min (26 atoms, 594 k-points) to 15 min (78 atoms, 42 k-points, cell with vacuum) on 16 vCPUs (AMD EPYC), summing to 59 min.", "Together these used 31 vCPU-hours.", "These runs were for 6 cuts of its faces together."]}}